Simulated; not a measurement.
{"series": "HfO2 with 1 X on cation sites and 1 anion vacancy, in a cell of 32 formula units, as a (001) film at -2% strain", "what_changes": "the element X", "about": "These values are gathered from the members' own records, and the series may have further members that aren't given here. A pair of members is compared in the methods that have both. The methods disagree on it if two put it in opposite orders, each by more than any stated margin, and it's otherwise too close to tell if one is within that margin. Signs are counted likewise. A percentage is null where the mean size is within the margin. Agreement between methods doesn't show that they're right.", "quantities": [{"quantity": "the monoclinic (P2₁/c) phase's energy over that of the polar phase in the film's named orientation, in meV per formula unit"}, {"quantity": "the tetragonal (P4₂/nmc) phase's energy over that of the polar phase in the film's named orientation, in meV per formula unit"}, {"quantity": "the best-oriented polar phase's energy over that of the polar phase in the film's named orientation, in meV per formula unit"}, {"quantity": "the polar phase's gap, in eV", "methods_and_checks": ["DFT, from structures that the learned potential PET-MAD proposed. Each semilocal functional has its own relaxations, and any other method is a single point on those of r²SCAN+rVV10. A film is a bulk cell, strained from its own composition's stress-free polar phase. The gap counts a defect's level. The nearest checks against measurements follow. The HSE06 gap, against a film of Hf0.5Zr0.5O2: 6% too high on 1 value (mark 10%). This met our marks."], "agreement": {"margin": 0.03, "all methods": {"on_each_pair's_order": {"agree": 7, "disagree": 0, "too_close_to_tell": 3}}, "r²SCAN against r²SCAN+rVV10": {"on_each_pair's_order": {"agree": 8, "disagree": 0, "too_close_to_tell": 2}, "mean_difference": 0.066, "mean_absolute_difference_as_percent_of_the_mean_size": 1.5}, "PBEsol against r²SCAN+rVV10": {"on_each_pair's_order": {"agree": 7, "disagree": 0, "too_close_to_tell": 3}, "mean_difference": -0.476, "mean_absolute_difference_as_percent_of_the_mean_size": 11.1}, "LDA against r²SCAN+rVV10": {"on_each_pair's_order": {"agree": 7, "disagree": 0, "too_close_to_tell": 3}, "mean_difference": -0.522, "mean_absolute_difference_as_percent_of_the_mean_size": 12.2}, "HSE06 against r²SCAN+rVV10": {"on_each_pair's_order": {"agree": 8, "disagree": 0, "too_close_to_tell": 2}, "mean_difference": 1.15, "mean_absolute_difference_as_percent_of_the_mean_size": 26.9}}}, {"quantity": "the barrier to uniform reversal by the tetragonal structure, in meV per formula unit"}, {"quantity": "the barrier to uniform reversal across the cation planes, in meV per formula unit"}, {"quantity": "the barrier on the lowest free path found, in meV per formula unit"}, {"quantity": "the polarisation that reverses by the tetragonal structure, in μC/cm²", "methods_and_checks": ["DFT, from structures that the learned potential PET-MAD proposed. Each semilocal functional has its own relaxations, and any other method is a single point on those of r²SCAN+rVV10. A film is a bulk cell, strained from its own composition's stress-free polar phase. The nearest checks against measurements follow, for r²SCAN+rVV10. The polarisation by the tetragonal route, against spontaneous ones inferred from Y-doped HfO2 films: 12% off on 3 values (mark 20%). This met our marks. That polarisation, against √3 times the remanent one of (111) HfO2 films with Ce, Y or Zr: 2.1 times as large on 5 values (mark 20%); the changes are 46% off; 2 of 2 go the right way. This missed our marks. A remanent value counts only the part of a film that is polar and switches."], "agreement": {"margin": 0.3, "all methods": {"on_each_pair's_order": {"agree": 8, "disagree": 0, "too_close_to_tell": 2}}, "r²SCAN against r²SCAN+rVV10": {"on_each_pair's_order": {"agree": 8, "disagree": 0, "too_close_to_tell": 2}, "mean_difference": -1.46, "mean_absolute_difference_as_percent_of_the_mean_size": 2.6}, "PBEsol against r²SCAN+rVV10": {"on_each_pair's_order": {"agree": 8, "disagree": 0, "too_close_to_tell": 2}, "mean_difference": 0.16, "mean_absolute_difference_as_percent_of_the_mean_size": 0.3}, "LDA against r²SCAN+rVV10": {"on_each_pair's_order": {"agree": 8, "disagree": 0, "too_close_to_tell": 2}, "mean_difference": 1.76, "mean_absolute_difference_as_percent_of_the_mean_size": 3.2}}}, {"quantity": "the polarisation that reverses across the cation planes, in μC/cm²", "methods_and_checks": ["DFT, from structures that the learned potential PET-MAD proposed. Each semilocal functional has its own relaxations, and any other method is a single point on those of r²SCAN+rVV10. A film is a bulk cell, strained from its own composition's stress-free polar phase. The nearest checks against measurements follow, for r²SCAN+rVV10. The polarisation by the tetragonal route, against spontaneous ones inferred from Y-doped HfO2 films: 12% off on 3 values (mark 20%). This met our marks. That polarisation, against √3 times the remanent one of (111) HfO2 films with Ce, Y or Zr: 2.1 times as large on 5 values (mark 20%); the changes are 46% off; 2 of 2 go the right way. This missed our marks. A remanent value counts only the part of a film that is polar and switches."], "agreement": {"margin": 0.3, "all methods": {"on_each_pair's_order": {"agree": 9, "disagree": 0, "too_close_to_tell": 1}}, "r²SCAN against r²SCAN+rVV10": {"on_each_pair's_order": {"agree": 9, "disagree": 0, "too_close_to_tell": 1}, "mean_difference": 0.92, "mean_absolute_difference_as_percent_of_the_mean_size": 1.4}, "PBEsol against r²SCAN+rVV10": {"on_each_pair's_order": {"agree": 9, "disagree": 0, "too_close_to_tell": 1}, "mean_difference": 0.08, "mean_absolute_difference_as_percent_of_the_mean_size": 0.2}, "LDA against r²SCAN+rVV10": {"on_each_pair's_order": {"agree": 9, "disagree": 0, "too_close_to_tell": 1}, "mean_difference": 0.5, "mean_absolute_difference_as_percent_of_the_mean_size": 0.8}}}]}